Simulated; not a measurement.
{"formula": "OsS2", "space_group": "Pa-3", "property": "relaxed structure and ground state", "method": {"name": "revPBE", "program": "dft", "in_general": "The crystal is relaxed with density functional theory in a plane-wave PAW code, using revPBE, a GGA functional, with spin. DFT starts from a learned potential's guess (PET-MAD or PET-OMat) where that lies near the starting structure, and from the starting structure too where the guess goes far. A few collinear magnetic orders are tried wherever a moment survives, and the relaxation keeps the starting symmetry unless such an order lowers it. All this is at 0 K, for perfectly ordered crystals, without zero-point energy, spin–orbit coupling, a Hubbard U or long-range dispersion forces."}, "structure": {"cell": {"a": 5.682}, "sites": [["Os", "4a", 0, 0, 0], ["S", "8c", 0.3836, 0.3836, 0.3836]], "relaxed_in": "revPBE", "starting_structure": "a measured one from the Crystallography Open Database", "before_relaxation": {"space_group": "Pa-3", "cell": {"a": 5.619}, "sites": [["Os", "4a", 0, 0, 0], ["S", "8c", 0.3862, 0.3862, 0.3862]]}}, "values": {"volume_Å3_per_atom": 15.29, "density_g_per_cm3": 9.21, "formation_energy_eV_per_atom": -0.252, "band_gap_eV": 0.0, "magnetic_order": "none"}, "measured": ["Measured at an unlisted temperature: a = 5.619 Å (Stingl et al., Zeitschrift für Kristallographie, 1992; COD 9008419). The relaxed volume is 3.4% larger. In the measured cell, the relaxed fractional coordinates put every atom within 0.03 Å of its measured place."], "notes_on_the_results": {"notes": ["Relaxed OsS₂: space group Pa-3, 12 atoms in the primitive cell, 15.29 Å³ per atom, 9.21 g/cm³", "Neighbours: Os has 6 S at 2.37 Å [OsS₆ octahedron, angles 86 to 94°]. S has 1 S at 2.29 Å and 3 Os at 2.37 Å.", "Formation energy: −0.252 eV per atom, from hcp Os (space group P6_3/mmc) and orthorhombic S₈ (space group Fddd).", "Magnetism: no moments. No lower state came from starting with parallel spins.", "Band gap (revPBE): none, as the valence and conduction bands overlap, by at least 0.10 eV. The density of states at the Fermi level, averaged over about 0.1 eV, is 0.03 per eV per atom."]}, "run_times": {"this_calculation": ["revPBE single point, 5 runs (12 atoms): from 6 s (54 k-points, spin-polarised) to 15 s (250 k-points, spin-polarised, light settings) on 4 vCPUs (Intel Xeon), summing to 42 s.", "revPBE relaxation, 2 runs (12 atoms): 10 s (250 k-points, 2 steps) and 19 s (5×5×5 k-mesh, 7 steps) on 4 vCPUs (Intel Xeon).", "revPBE single point with band energies, 2 runs (12 atoms, 250 k-points): 6 s (bands at 9 k-points) and 13 s (bands at 69 k-points) on 4 vCPUs (Intel Xeon).", "revPBE single point with band energies (12 atoms, 250 k-points, bands at 248 k-points): 4 s on 16 vCPUs (AMD EPYC).", "Together these used 7.1 vCPU-minutes."]}}